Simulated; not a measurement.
{"formula": "ZrBr2", "space_group": "R3m", "property": "band gap", "method": {"name": "HSE06, without phonons or spin–orbit coupling, but for the values that name the coupling", "program": "dft", "known_error": "In our tests on 150 semiconductors to which it gave 1 to 4 eV, HSE06 missed the measured gap by 0.3 eV on average, and was up to about 1 eV too narrow in ionic ones."}, "notes": ["HSE06's band edges were sought on its k-mesh, at points where the ground state's bands lie at or near their edges, and where its own levels pointed to a narrower gap. So a place that symmetry doesn't fix is usually taken from those bands, and is only rough.", "Coordinates of k are in the reciprocal axes of the conventional cell."], "values": {"band_gap_eV": 1.12, "gap_type": "indirect", "valence_top_at": "near k = (0.34, 0.34, 0)", "conduction_bottom_at": "near k = (0.14, 0.14, 0)", "least_direct_gap_eV": 1.91, "least_direct_gap_at": "near k = (0.14, 0.14, 0)", "band_gap_with_spin_orbit_eV": 1.08}, "structure": {"cell": {"a": 3.537, "c": 20.646}, "sites": [["Zr", "3a", 0, 0, 0], ["Br", "3a", 0, 0, 0.2448], ["Br", "3a", 0, 0, 0.4219]], "relaxed_in": "r²SCAN+rVV10", "starting_structure": "a calculated one from the Alexandria database"}, "ground_state": {"method": "r²SCAN+rVV10", "program": "dft", "energy_above_hull_meV_per_atom": 0, "band_gap_eV": 0.81, "magnetic_order": "none"}, "notes_on_the_results": {"notes": ["The gap with spin–orbit coupling is HSE06's, less the 0.04 eV that the coupling takes from the gap in r²SCAN on this structure."]}, "run_times": {"this_property": ["HSE06 single point with band energies (3 atoms, 256 k-points, bands at 2 k-points): 23 s on 16 vCPUs (Intel Xeon).", "r²SCAN single point, 2 runs (3 atoms): 5 s (196 k-points) and 7 s (578 k-points) on 4 vCPUs (Intel Xeon).", "r²SCAN single point with band energies, 2 runs (3 atoms, 432 k-points): 9 s (bands at 182 k-points) and 9 s (bands at 38 k-points) on 4 vCPUs (Intel Xeon).", "r²SCAN+SOC single point with band energies (3 atoms, 242 k-points, with a search for the band edges over many further k-points): 19 s on 4 vCPUs (Intel Xeon).", "Together these used 9.4 vCPU-minutes.", "Of these, the runs added for a study of the band edges with spin–orbit coupling (methods run: r²SCAN, r²SCAN+SOC) used 3.3 vCPU-minutes.", "A calculation may also rest on runs that weren't added for it."]}}